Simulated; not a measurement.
{"formula": "TlGaTe2", "space_group": "I4/mcm", "property": "relaxed structure and ground state", "method": {"name": "PBE", "program": "dft", "in_general": "The crystal is relaxed with density functional theory in a plane-wave PAW code, using PBE, a GGA functional, with spin. DFT starts from a learned potential's guess (PET-MAD or PET-OMat) where that lies near the starting structure, and from the starting structure too where the guess goes far. A few collinear magnetic orders are tried wherever a moment survives, and the relaxation keeps the starting symmetry unless such an order lowers it. All this is at 0 K, for perfectly ordered crystals, without zero-point energy, spin–orbit coupling, a Hubbard U or long-range dispersion forces.", "caveats": ["Spin–orbit coupling, which is left out, may narrow or close this gap. In our tests on 202 insulators with thallium, pooled over methods from PBE and r²SCAN to hybrids and G₀W₀, it took 0.15 eV off the gap in the median, and up to 1.0."]}, "values": {"volume_Å3_per_atom": 32.38, "density_g_per_cm3": 6.79, "formation_energy_eV_per_atom": -0.368, "band_gap_eV": 0.54, "least_direct_gap_eV": 0.58, "magnetic_order": "none"}, "structure": {"cell": {"a": 8.647, "c": 6.929}, "sites": [["Tl", "4a", 0, 0, 0.25], ["Ga", "4b", 0, 0.5, 0.25], ["Te", "8h", 0.1677, 0.6677, 0]], "relaxed_in": "PBE", "starting_structure": "a measured one from the Crystallography Open Database", "before_relaxation": {"space_group": "I4/mcm", "cell": {"a": 8.429, "c": 6.865}, "sites": [["Tl", "4a", 0, 0, 0.25], ["Ga", "4b", 0, 0.5, 0.25], ["Te", "8h", 0.17, 0.67, 0]]}}, "measured": ["Measured at an unlisted temperature: a = 8.429 Å and c = 6.865 Å (Müller et al., Zeitschrift für anorganische und allgemeine Chemie 398, 207, 1973; COD 1527851). The relaxed volume is 6.2% larger. In the measured cell, the relaxed fractional coordinates put every atom within 0.03 Å of its measured place."], "notes_on_the_results": {"notes": ["Relaxed TlGaTe₂: space group I4/mcm, 8 atoms in the primitive cell, 32.38 Å³ per atom, 6.79 g/cm³", "Neighbours: Tl has 2 Tl at 3.46 Å and 8 Te at 3.65 Å. Ga has 4 Te at 2.68 Å [GaTe₄ tetrahedron, angles 100 to 115°]. Te has 2 Ga at 2.68 Å (80° apart) and 4 Tl at 3.65 Å. The shortest Ga–Ga distance is 3.46 Å.", "Formation energy: −0.368 eV per atom, from hcp Tl (space group P6_3/mmc), α-Ga (space group Cmce) and trigonal Te (space group P3_121).", "Magnetism: no moments survive from a start with parallel spins.", "Band gap (PBE): 0.54 eV, indirect, from the zone-boundary point k = (1, 0, 0) to a point near k = (0.5, 0.5, 0.25). The least direct gap is 0.58 eV, at a point near k = (1, 0, 0.07). Spin–orbit coupling, which is left out, may narrow or close this gap. In our tests on 202 insulators with thallium, pooled over methods from PBE and r²SCAN to hybrids and G₀W₀, it took 0.15 eV off the gap in the median, and up to 1.0. Here k is in the reciprocal axes of the conventional cell."]}, "run_times": {"this_calculation": ["PBE single point (8 atoms, 32 k-points, spin-polarised): 4 s on 4 vCPUs (AMD EPYC).", "PBE relaxation, 2 runs (8 atoms): 8 s (96 k-points, 5 steps) and 9 s (192 k-points, 4 steps) on 4 vCPUs (AMD EPYC).", "PBE single point with band energies, 3 runs (8 atoms, 96 k-points): from 5 s (bands at 14 k-points) to 7 s (bands at 59 k-points) on 4 vCPUs (AMD EPYC), summing to 17 s.", "Together these used 2.5 vCPU-minutes."]}}